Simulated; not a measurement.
{"formula": "CdGaAsS", "space_group": "R3m", "property": "point defect", "of": {"defect": "interstitial H"}, "method": {"name": "HSE06 supercell at one k-point, with the atoms held where r²SCAN left them after a search in PBEsol, and corrected for its size", "program": "VASP 6.6.1, with our DFT code for the band gap and the permittivities, and pydefect 0.10.1 for the correction", "known_error": "Hydrogen's levels were 0.09 eV from measured ones on average in eight semiconductors."}, "notes": ["Charges from +1 to −1 were calculated, in a supercell of 48 atoms whose images lie 10.8 Å apart. There, at one mean-value k-point, away from Γ, VASP relaxed twelve defect structures with PBEsol, and then, with r²SCAN, the best at each charge that the defect held. A relaxation stops, often at its first step in the second functional, once it is predicted to gain under 4 meV more in the first or 8 meV in the second, and that gain is counted. One that runs out of steps may have up to 50 meV left. The size correction (after Kumagai and Oba) uses a static permittivity of 11.3 to 11.7 by axis.", "Only its likeliest places were calculated, so a lower one may have been missed. Only the nearest neighbours are listed, so longer bonds may be left out.", "A shallow level's depth isn't the hybrid's own, since the model takes its mass and permittivity from the study in r²SCAN."], "structure": {"cell": {"a": 4.05, "c": 20.212}, "sites": [["Cd", "3a", 0, 0, 0], ["Ga", "3a", 0, 0, 0.4996], ["As", "3a", 0, 0, 0.8709], ["S", "3a", 0, 0, 0.3844]], "relaxed_in": "r²SCAN", "starting_structure": "a calculated one, made by putting other elements into a structure from the Materials Project or the Crystallography Open Database and relaxing it with the learned potential PET-OMat"}, "values": {"host_band_gap_eV": 1.39, "stable_charges": [1, 0], "transition_levels": [{"charges": "+1/0", "above_valence_band_eV": 1.39, "below_conduction_band_eV": 0.0, "kind": "shallow donor"}]}, "ground_state": {"method": "r²SCAN", "program": "our DFT code", "energy_above_hull_meV_per_atom": 12, "magnetic_order": "none"}, "notes_on_the_results": {"notes": ["VASP then ran HSE06 on three of the defect's structures and on the perfect cell, with the atoms held. Those are the states that were stable in r²SCAN or might become so, and the hybrid hasn't tested any other charge. The valence-band top is the perfect cell's highest level, moved by r²SCAN's step from its k-point to the true top, and the gap of 1.4 eV is HSE06's by our DFT code.", "As the Fermi level rises through the gap, the defect's charge goes from +1 to 0. (+1/0) is shallow: no deeper state of its electron was found, and a hydrogen-like model with a calculated band mass of 0.094 free-electron masses binds it by under 0.01 eV. No negative state was found to be stable in the gap (though the crossing (+1/−1) lies only 0.02 eV inside the conduction band).", "Counting from the valence-band top, the study from r²SCAN's energies, in the same gap, has (+1/−1) at 1.28 eV.", "At a charge of +1, it has 1 As at 1.53 Å, and one Cd atom has moved 0.7 Å away from it.", "The remaining notes are on the crystal's structure and ground state.", "At its size, the gap in r²SCAN is typically 20 to 40% too narrow, by our tests, and can be under half the real one."]}, "run_times": {"this_property": ["Our DFT code, r²SCAN single point (4 atoms, 108 k-points): 4 s on 4 vCPUs (AMD EPYC 9R45).", "Our DFT code, HSE06 single point with band energies (4 atoms, 196 k-points, bands at 2 k-points): 58 s on 16 vCPUs (Intel Xeon).", "Our DFT code, r²SCAN single point with band energies (4 atoms, 196 k-points, bands at 4 k-points): 4 s on 4 vCPUs (AMD EPYC).", "Our DFT code, r²SCAN DFPT Γ-point phonons, permittivity and Born charges with their ground state (4 atoms, 256 k-points, further k-points of its own for the field's response): 25 s on 16 vCPUs (AMD EPYC).", "pydefect, finite-size charge corrections, 15 runs: 1 to 2 s each on 4 vCPUs (AMD EPYC), summing to 20 s.", "Its runs, timed or not, include those on the perfect crystal, and the semilocal search for the defect's structures."]}}